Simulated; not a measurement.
{"film": "amorphous Ga–Zn oxide (Ga:Zn = 5:1)", "defect": "an oxygen vacancy", "method": "Plane-wave PAW DFT in VASP 6.6.1, with the potentials In_d, Ga_d_GW, Zn, O and H, at 450 eV, in a periodic amorphous cell of about 72 metal atoms, made self-consistent at the one k-point (¼, ¼, ¼). Each run begins with a rough one in PBEsol, which in a charged cell gives a BRMIX warning, as it starts from neutral atoms. Every run is a single point at a structure that r²SCAN relaxed in our DFT code, in a cell that a learned potential had quenched. A defect's structure is a minimum from a search about one site. It needn't be the lowest there, nor its charge the stable one. The cell has one defect for about 100 O, and a uniform background cancels any charge. Its O are matched to the perfect film's by the least movement, which also names any vacant site, and a distance from the defect is from the nearest of that site and its H. r²SCAN and LAK are meta-GGAs, and HSE06 is a screened hybrid. A shift is a core electron's binding energy, as XPS sees it, less its element's mean in the perfect cell. An initial-state shift has no hole, and is that of the depth of r²SCAN's 1s level, for the metals too. A shift with the hole comes from the cost in total energy of taking an electron from one atom's O 1s, In 3d, Ga 2p or Zn 2p shell and out of the cell, while the valence electrons relax, without spin, and the atoms and the other core electrons are held. That cost less the 1s level's depth is set against its mean over eight O, or two atoms of that metal, drawn at random from the perfect cell, and the difference is added to the initial-state shift. A defect's cell is aligned with the perfect one on the levels of the half of the atoms that lie furthest from the defect. The atoms described are any hydroxyl's O, the nearest metal to any H on metal and, where electrons are trapped, the nearby metal or pair of metals whose spheres gain most s electrons in r²SCAN. Beside an H, those must also match the metals that hold the electrons in our DFT code. If that leaves no O or no metal, the most changed one is added, which is that within 4 Å whose 1s level the defect moves most, up or down. In, Ga and Zn count as bonded to O within 2.65, 2.35 and 2.5 Å, and to H within 2.45, 2.2 and 2.25, and H to O within 1.3.", "film's_making": "The film is modelled by 8 cubic, periodic and stoichiometric cells of 174 atoms, with no surface and no hydrogen of their own. A learned potential cooled each from a melt, at 10 K/ps from 1,900 to 700 K, at no pressure. r²SCAN relaxed the cells to zero pressure, though a cube keeps a shear stress of about 1 GPa, and aged them: it put a vacancy (neutral, and +2) or a proton at each O, or a hydride beside each metal atom, relaxed, undid that and relaxed again, and kept any form that was over 0.04 eV lower with no O–O or metal–metal bond. A wider search can still find lower ones. A sputtered or ALD film isn't made so, and its structure may differ.", "known_errors": "An initial-state shift can have the wrong sign beside a defect: in our first 450 or so defects, r²SCAN's hole added 0.4 to 1.0 eV at a hydroxyl, and took 0.3 to 1.0 eV from a metal with trapped electrons, 0.2 ± 0.1 from a hydride's metal and 0.1 ± 0.2 from an O beside a vacancy. Beside a charged defect that was alone, with no free carriers, the shifts would be roughly 0.2 eV higher for each positive charge and lower for each negative one, which can be 100% of them, and that isn't added. The few drawn atoms leave the zero of the shifts with a hole unsure by about 0.04 eV, or 8% of a shift of 0.5 eV. In five defects' cells, a cutoff of 600 eV or four k-points moved r²SCAN's shifts by at most 0.01 eV, or 2% of their mean size. Between gases, such shifts were within about 5% of those of PySCF with all electrons, though each metal had only two or three gases. No larger cell was tried, and no second code has repeated a film.", "lab_check": "Against hydroxyls' measured O 1s shifts in eight crystalline hydroxides and oxyhydroxides, r²SCAN's were 14% (0.16 eV) off on average, mostly too small, which passes our bar of 25%. LAK's and HSE06's were 12% off. In amorphous InGaZnO₄, ZnGa₂O₄ and ZnAl₂O₄, seven separations of O 1s from a metal's line, less the same in that metal's own oxide, were 92% (0.23 eV) off in r²SCAN, which misses that bar, though the sources themselves scatter by 0.1 to 0.3 eV. The shifts of metal–metal bonds in GaSe and InSe had the right sign and were 33% too small, but are too few for a test. No shift at a vacancy or a hydride was checked.", "series": "XPS shifts: oxygen vacancies in amorphous Ga–Zn oxide (Ga:Zn = 5:1)", "cell": {"name": "cell 5, site 85", "atoms_with_no_defect": "Ga60 Zn12 O102", "side_Å": 12.83, "film's_density_g/cm³": 5.2}, "charge": "0", "metals_about_the_vacant_site_in_the_perfect_film": "Ga3Zn", "atoms_within_4_Å_of_the_defect_or_described_below,_by_their_numbers_in_this_cell,_xyz_in_Å": "the vacant site: 0.00 0.00 0.00; Ga 29: 0.08 -0.83 -1.14; Ga 1: -0.78 1.39 -0.75; O 134: 1.77 -1.24 -0.39; Zn 60: 2.22 -0.23 1.33; O 168: 0.78 -0.92 2.52; O 163: -0.73 -2.55 -0.89; Ga 24: -1.03 -1.07 2.40; O 88: 1.07 2.69 -0.18; O 93: -1.68 2.44 0.58; O 141: -0.38 -0.56 -2.95; O 105: -2.55 1.09 -1.43; O 83: -1.98 -2.27 1.36; O 114: -0.27 2.25 -2.41; O 138: -2.10 0.36 2.75; Ga 21: -2.59 -2.35 -0.57; O 164: 2.32 1.67 2.15; Ga 42: -1.86 2.09 2.37; Ga 5: 2.80 2.36 -0.74; Zn 67: 1.15 3.20 1.77; O 127: 3.77 0.84 -0.77; Ga 9: 2.76 -2.58 -1.15", "about_this_form": ["The film doesn't go back once this defect is undone, so its changes include a lasting rearrangement."], "atoms": [{"line": "O 1s of atom 141", "is": "the most changed O within 4 Å", "neighbours_(and_how_many_O_each_metal_has)": "Ga at 1.89 Å (3 O), Ga at 1.98 Å (5 O), Ga at 2.06 Å (5 O)", "from_the_defect_Å": 3.02, "in_the_perfect_film": "Ga at 1.80 Å (4 O), Ga at 1.87 Å (4 O), Ga at 2.17 Å (5 O)", "moved_from_there_Å": 0.31, "initial-state_shift_in_r²SCAN_eV": -0.9, "of_which_the_change_from_the_perfect_film_eV": -0.64, "shift_with_the_hole_eV": {"r²SCAN": -1.18, "LAK": -1.2, "HSE06": -1.24}}, {"line": "Ga 2p of atom 1", "is": "a metal with a share of the trapped electrons", "neighbours": "O at 1.92, 1.92, 1.93 and 2.33 Å; nearest metal Ga at 2.41 Å", "from_the_defect_Å": 1.76, "in_the_perfect_film": "O at 1.87, 1.88, 1.91, 1.99 and 2.07 Å; nearest metal Ga at 2.84 Å", "moved_from_there_Å": 0.26, "s_electrons_gained_in_r²SCAN": 0.11, "initial-state_shift_in_r²SCAN_eV": -0.22, "of_which_the_change_from_the_perfect_film_eV": -0.31, "shift_with_the_hole_eV": {"r²SCAN": -0.66, "LAK": -0.71, "HSE06": -0.72}}, {"line": "Ga 2p of atom 29", "is": "a metal with a share of the trapped electrons", "neighbours": "O at 1.89, 1.89 and 1.91 Å; nearest metal Ga at 2.41 Å", "from_the_defect_Å": 1.41, "in_the_perfect_film": "O at 1.80, 1.82, 1.89 and 1.89 Å; nearest metal Ga at 2.96 Å", "moved_from_there_Å": 0.6, "s_electrons_gained_in_r²SCAN": 0.07, "initial-state_shift_in_r²SCAN_eV": -0.14, "of_which_the_change_from_the_perfect_film_eV": -0.13, "shift_with_the_hole_eV": {"r²SCAN": -0.55, "LAK": -0.63, "HSE06": -0.59}}], "other_atoms_within_4_Å": {"columns": "the atom (and its neighbours), its distance from the defect in Å, its initial-state shift in r²SCAN, and the change in that from the perfect film, in eV", "rows": ["O 134 (Ga2Zn) 2.19 0.02 0.40", "Zn 60 (4 O, was 6 O) 2.60 -0.07 -0.07", "O 168 (Ga2Zn) 2.79 -0.28 -0.14", "O 163 (Ga3) 2.79 0.26 0.15", "Ga 24 (4 O) 2.82 -0.21 -0.28", "O 88 (Ga3Zn) 2.90 -0.06 -0.12", "O 93 (Ga3, was Ga4) 3.02 -0.01 0.21", "O 105 (Ga3) 3.12 -0.69 -0.35", "O 83 (Ga3) 3.30 -0.12 -0.31", "O 114 (Ga3) 3.31 -0.42 -0.35", "O 138 (Ga2Zn, was Ga3) 3.48 -0.32 -0.11", "Ga 21 (5 O) 3.54 0.11 0.08", "O 164 (GaZn2) 3.58 -0.37 0.03", "Ga 42 (4 O, was 5 O) 3.66 -0.17 -0.28", "Ga 5 (4 O) 3.74 0.18 0.02", "Zn 67 (4 O) 3.84 0.06 -0.03", "O 127 (Ga2Zn) 3.94 0.18 0.28", "Ga 9 (4 O, was 5 O) 3.95 0.30 0.58"]}, "initial-state_shifts_in_r²SCAN_of_the_cell's_101_O": {"mean_change_from_the_perfect_film_of_the_12_within_4_Å_eV": -0.08, "greatest_eV": {"here": 0.92, "at_the_same_sites_in_the_perfect_film": 0.77}, "number_over_+0.8_eV": {"here": 2, "at_the_same_sites_in_the_perfect_film": 0}}, "mean_seconds_for_one_hole_on_16_vCPUs,_with_the_last_two_starting_from_r²SCAN's_orbitals": {"the start in PBEsol": 256, "r²SCAN": 311, "LAK": 374, "HSE06": 3217}, "run_times": ["r²SCAN ground state, with core levels and field gradients, in VASP, 2 runs (173 to 174 atoms): 378 to 496 s each on 16 vCPUs (Intel Xeon).", "single points with a core hole in r²SCAN, then LAK, then HSE06, in VASP, 3 runs (173 atoms): 3,498 to 5,324 s each on 16 vCPUs (AMD EPYC, Intel Xeon).", "LAK ground state, with core levels and field gradients, in VASP (173 atoms): 651 s on 16 vCPUs (AMD EPYC).", "HSE06 ground state, with core levels and field gradients, in VASP (173 atoms): 3,002 s on 16 vCPUs (Intel Xeon)."]}